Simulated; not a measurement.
{"formula": "ZnGa2Se4", "space_group": "P-42m", "property": "point defect", "of": {"defect": "F on Se's site"}, "method": {"name": "r²SCAN supercell at one k-point, searched from several starting structures in PBEsol, corrected for its size, and set against HSE06's band edges", "program": "VASP 6.6.1, with our DFT code for the band edges and the permittivity, and pydefect 0.10.1 for the correction"}, "notes": ["Charges from +1 to −1 were calculated, in a supercell of 56 atoms whose images lie 11.3 Å apart. There, at one mean-value k-point, away from Γ, VASP relaxed eleven defect structures with PBEsol, and then, with r²SCAN, the best at each charge that the defect held. A relaxation stops, often at its first step in the second functional, once it is predicted to gain under 4 meV more in the first or 8 meV in the second, and that gain is counted. One that runs out of steps may have up to 50 meV left. The size correction (after Kumagai and Oba) uses a static permittivity of 9.9 to 10.2 by axis.", "F₂ is taken as no richer than at 1000 K and 1 bar, and all else is at 0 K.", "Only the nearest neighbours are listed, so longer bonds may be left out.", "The remaining notes are on the crystal's structure and ground state.", "The gap in r²SCAN is typically 20 to 30% too narrow, by our tests."], "caution": "Some of these results are doubtful; see the notes after them.", "values": {"host_band_gap_eV": 2.17, "stable_charges": null, "transition_levels": [{"charges": "+1/0", "above_valence_band_eV": null, "below_conduction_band_eV": null}, {"charges": "0/-1", "above_valence_band_eV": null, "below_conduction_band_eV": null}], "formation_energy_with_fermi_level_at_valence_band_top_eV": {"+1": 0.12, "0": null, "-1": 3.42}, "formation_energy_with_fermi_level_in_mid_gap_eV": null, "growth_for_these_energies": {"favours_the_defect": "most", "chemical_potentials_from_elements_at_0_K_eV": {"F": -3.7, "Se": -0.87}, "in_equilibrium_with": ["solid ZnSe from the Materials Project", "solid GaF₃ from the Materials Project", "solid GaSe from the Materials Project"]}, "unpaired_electrons": {"+1": 0, "0": 1, "-1": 0}}, "structure": {"cell": {"a": 5.463, "c": 5.635}, "sites": [["Zn", "1a", 0, 0, 0], ["Ga", "2f", 0.5, 0, 0.5], ["Se", "4n", 0.2659, 0.2659, 0.2394]], "relaxed_in": "r²SCAN", "starting_structure": "a calculated one from the Alexandria database"}, "ground_state": {"method": "r²SCAN", "program": "our DFT code", "energy_above_hull_meV_per_atom": 9, "magnetic_order": "none"}, "notes_on_the_results": {"notes": ["Aligned by the mean electrostatic potential, HSE06's valence-band top lies 0.29 eV below r²SCAN's, and its conduction-band bottom 0.22 eV above r²SCAN's, whose gap is 1.67 eV with the supercell's settings. Unless it is said below, a deep level stays put while those edges move, so its depth changes by that edge's shift.", "At a charge of +1, it has 2 Ga at 2.01 Å, where Se had 2 Ga at 2.43 Å and 1 Zn at 2.46 Å (of which 1 Zn is now 3.57 Å away), and lies 1.0 Å off the site. At a charge of −1, it has 1 Zn at 1.98 Å and 1 Ga at 1.98 Å, where Se had 2 Ga at 2.43 Å and 1 Zn at 2.46 Å (of which 1 Ga is now 3.08 Å away), and lies 1.1 Å off the site, and one Ga atom has moved 0.7 Å towards the defect's site. At a charge of 0 the defect has the localised electron. 39% of its orbital is on one Ga, with 35% in all on three Se nearby. The Ga's bond to F, of 2.00 Å, lengthens by 0.99 Å, and its 3 bonds to Se, of 2.39 to 2.44 Å, lengthen by between 0.03 and 0.09 Å.", "The following capture's numbers are only for information, and aren't settled, since the energy of one of its two charges isn't. At a charge of 0 the defect can capture a hole from the valence-band top, which frees 1.58 eV. The atoms then move, by 9.9 amu^½ Å in mass-weighted distance, and give 0.82 eV to phonons, so the emission peaks at 0.76 eV. Of that relaxation, 0.08 eV is the correction for the cell's size, mostly for the ions' polarisation beyond it. The motion and its forces are only those within the cell. By the forces that set off that motion, the phonons' mean energy is 18 meV, and so the Huang–Rhys factor is 45. That makes the band 0.29 eV wide at half its height in the cold, and 0.49 eV at 300 K. The two states' parabolas cross 0.18 eV up, which is the classical barrier to capture without light. Any error in HSE06's gap passes into these energies.", "At a charge of 0 the electron is loosely trapped. In our tests such ones came out up to 1.1 eV deeper than in HSE06, so that charge's energy and levels aren't settled. That charge may be the lowest in mid-gap, so the energy there isn't settled.", "These numbers aren't settled, and are only for information. The charges that came out stable are +1, 0 and −1. With the Fermi level at the valence-band top, the formation energy came out at 1.70 eV at a charge of 0. A localised carrier's energy is from an orbital of the distorted cell without it, and moves with its band edge from r²SCAN to HSE06. Counted from the valence-band top, the runs put the level (+1/0) at 1.58 eV and the level (0/−1) at 1.72 eV. In mid-gap the formation energy came out at 1.21 eV.", "The remaining notes are on the crystal's structure and ground state.", "The crystal lies 9 meV per atom above another structure of this formula, one from the Materials Project in space group I-4."], "on_the_method": {"known_error": "Twenty donors' levels were 0.15 eV from measured ones on average, but the seven deeper than 0.1 eV were 0.4 off and the worst 1.4; formation energies were 0.5 eV off for Schottky and Frenkel pairs, nearly all in halides, and a like calculation of neutral oxygen vacancies was 0.8 eV off."}}, "run_times": {"this_property": ["Our DFT code, r²SCAN single point (7 atoms, 54 k-points): 7 s on 4 vCPUs (Intel Xeon).", "Our DFT code, HSE06 single point with band energies, 2 runs (7 atoms, 54 k-points, bands at 1 k-point): 20 to 42 s each on 16 vCPUs.", "Our DFT code, r²SCAN single point with band energies (7 atoms, 108 k-points, bands at 4 k-points): 8 s on 4 vCPUs (Intel Xeon).", "Our DFT code, r²SCAN DFPT Γ-point phonons, permittivity and Born charges with their ground state (7 atoms, 5×5×5 k-mesh, further k-points of its own for the field's response): 29 s on 16 vCPUs (AMD EPYC).", "pydefect, finite-size charge corrections, 14 runs: 1 to 3 s each on 4 vCPUs (AMD EPYC), summing to 34 s.", "Its runs, timed or not, include those on the perfect crystal, and any on an element, but not those behind its hull of competing phases."]}}